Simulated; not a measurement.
{"defect": "a dangling bond on Ge, backed by three Ge", "place": "0.7 Å into the Ge from interface 1, Ge(001) under SiO₂", "stack": "SiO₂ on Ge(001)", "series": ["the dangling bonds of one stack, in a stack of SiO₂ on Ge(001)"], "model": "The clean cell has 201 atoms and is 11.4 × 11.4 Å in the plane. It repeats 17 Å of Ge and 12 Å of amorphous SiO₂, with no vacuum. In the plane the Ge has r²SCAN's lattice constant (a = 5.677 Å). The film is one small, fully bonded network of about 2.2 g/cm³, which stands in for the glass. The channel's atoms with one, two and three bonds to O number 2, 5 and 0 at interface 1, and 2, 6 and 0 at interface 2. The cell is one of 48 networks that were annealed by switching bonds under a model of springs, with four H atoms on chosen sorts of site. The learned potential PET-MAD relaxed the lowest, and r²SCAN chose among eight for a low energy, a clean gap, a small field in the channel and a usual density. The cell was aged until 47 anneals and pushes with PET-MAD proposed nothing that r²SCAN put 0.01 eV lower. r²SCAN then relaxed its atoms and its period. A real interface has many local structures, and this is only one.", "method": "Plane-wave PAW DFT in our DFT code, with waves that fade out about a cutoff of 510 eV and end at 561, the one k-point (¼, ¼, ¼) and 0.01 eV of Gaussian smearing. The meta-GGA r²SCAN and the screened hybrid HSE06 each relaxed all the atoms, at a fixed lattice. The learned potential PET-MAD, which knows no charge, relaxed 10 starts near this site and proposed 2 forms. Rough neutral single points, and then the relaxed states' orbitals, suggested which charges could be stable with the Fermi level between about -1.6 and 2.5 eV on HSE06's scale below. No charge past ±4 was tried, nor past ±2 in a cell that differs from the clean one only by an O atom or an added H. r²SCAN relaxed the likeliest forms, and some that were built by rule, with the charge +1, 0 or −1. HSE06 relaxed the lowest of them and further starts, with the charge +1, 0 or −1. Each charge's lowest state was then solved again, in every functional, with a free spin and a search for lower electronic states. A charge counts only if it stays at the defect. Its periodic images are removed by this study's own solution of Komsa and Pasquarello's model, with a Gaussian charge and a fitted dipole between layers of calculated permittivity, lined up at the far atoms. As a check, HSE06 relaxed each state again in a cell of twice the area, without that search. A layer's band edges are calculated apart, in the same functional on a k-mesh, and lined up by the potential at its inner atoms. They are the bulk material's, and lack a thin layer's confinement, though a monolayer's are those of the lone sheet. A crystal's have r²SCAN's shift from spin–orbit coupling, which nothing else has, and a glass's lie in the tails of its bands. No energy has vibrations or temperature.", "known_errors": "Against 10 measured levels of dangling bonds at Si and SiC under SiO₂, HSE06 was 0.58 eV off on average (28% of the gap). That failed our check, as it did no better between like cases than predicting no change. On Si its +1/0 levels were on average 0.31 eV too low (28%), and its 0/−1 levels 0.13 eV too high (12%). On SiC those of a C adatom over a second-layer C, which may not be the measured centre, were 2.01 eV too high (62%). Against 46 measured levels of main-group defects in bulk crystals, placed in the middle of such stacks' channels, HSE06 gave a value for 43, and was 0.13 eV off on average (7% of the gap). That missed our marks, but beat predicting no change between like cases. Against 24 measured levels of transition metals placed likewise, HSE06 was 0.18 eV off on average (13% of the gap). That passed our check. Against 9 measured levels in insulators, which are less surely assigned, HSE06 gave a value for 7, and was 0.54 eV off on average (8% of the insulator's calculated gap), mostly too low. That missed our marks, but beat predicting no change between like cases. Against 36 measured valence offsets at insulators, HSE06 was 0.73 eV off on average (36% of their size), mostly too low. That missed our marks, but beat predicting no change between like cases. HSE06's isotropic hyperfine couplings were a median of 22% from 9 measured ones. That missed our marks, but beat predicting no change between like cases. A 4×4 k-mesh moved r²SCAN's formation energies of seven defects by up to 0.03 eV (about 1%) in a stack on Si that is 12 Å wide, and a Si vacancy's by 0.18 eV (about 5%) in one of 11 Å. The search for forms had one round unless the method says two, and it can miss a lower one, above all in a glass. After one round, a harder search put some charge over 0.1 eV lower in r²SCAN in 18 of 70 random defects, by 0.55 eV on average (19% of those formation energies) and up to 1.3. After two, a third round did so in 8 of 50 others, by 0.47 eV on average (23% of those formation energies) and up to 1.0. A state with fewer than two unpaired electrons had our DFT code's light search for lower electronic states, and its standard one lowered none of 180 such states. In 139 defects, VASP's r²SCAN levels on the same structures differed by 0.02 eV on average (0.8% of the first layer's HSE06 gap).", "notes": ["It was made by taking an H atom off, so its formation energy counts from the passivated site.", "At a level outside the gap of Ge, one of the two charges would in time give its carrier to those bands. It stays at the defect here, since this thin cell's gap is wider or its own atoms hold it."], "conventions": "Edges, levels and orbitals count from each functional's own valence edge of Ge, where that layer comes nearest to the defect. A formation energy has the Fermi level there, and exchanges atoms with H₂ molecules. Atoms keep their numbers in the clean stack. The near atoms' places count from the defect's centre, with z across the layers. Each is at its periodic image nearest that, so a bond may cross the cell's edge. An IAO charge is an atom's charge in our DFT code's intrinsic atomic orbitals. A distortion includes any shift of whole layers against each other, which so small a cell can exaggerate.", "the_site_in_the_clean_stack_in_HSE06": {"atoms": [{"atom": "H97", "bonds_angstrom": ["Ge 1.527"], "iao_charge": -0.01}, {"atom": "Ge92", "bonds_angstrom": ["H 1.527", "Ge 2.443", "Ge 2.449", "Ge 2.502"], "bond_angles_degrees": [102.7, 107.6, 108.4, 110.0, 112.7, 114.6], "iao_charge": 0.08}]}, "band_edges_eV": {"HSE06": {"Ge": {"valence": 0.0, "conduction": 0.67}, "amorphous SiO₂": {"valence": -3.39, "conduction": 4.09}}, "HISS": {"Ge": {"valence": 0.0, "conduction": 0.93}, "amorphous SiO₂": {"valence": -3.91, "conduction": 4.63}}, "TASK": {"Ge": {"valence": 0.0, "conduction": 0.73}, "amorphous SiO₂": {"valence": -3.02, "conduction": 5.48}}, "r²SCAN": {"Ge": {"valence": 0.0, "conduction": 0.26}, "amorphous SiO₂": {"valence": -2.72, "conduction": 3.65}}, "G₀W₀ from HSE06, in the bulk crystal, on HSE06's scale, with no like correction to the defect's levels": {"known_error": "G₀W₀'s edges aren't shown to be better than the hybrids'.", "Ge": {"valence": -0.51, "conduction": 0.27}}}, "lowest held charges as the Fermi level rises through the gap of Ge": {"HSE06": ["−1"], "HISS": ["0", "−1"], "TASK": ["−1"], "r²SCAN": ["−1"]}, "charge_transition_levels": [{"charges": "+1/0", "eV": {"HSE06": -0.43, "HISS": -0.33, "TASK": -0.67}, "against Ge": {"under the valence edge": ["HSE06", "HISS", "TASK"]}, "in_HSE06": {"both_charges_can_be_the_lowest": true, "mass_weighted_distortion_angstrom_root_u": 4.5, "from the edges of Ge, eV": {"over_valence": -0.43, "under_conduction": 1.09}, "from the edges of amorphous SiO₂, eV": {"over_valence": 2.96, "under_conduction": 4.52}, "at the fixed atoms of charge +1": {"vertical_level_eV": -0.07, "relaxation_energy_eV": 0.36}, "eV in a cell of twice the area": -0.41}}, {"charges": "0/−1", "eV": {"HSE06": -0.04, "HISS": 0.23, "TASK": -0.19, "r²SCAN": -0.25}, "against Ge": {"under the valence edge": ["HSE06", "TASK", "r²SCAN"], "in the gap": ["HISS"]}, "in_HSE06": {"both_charges_can_be_the_lowest": true, "mass_weighted_distortion_angstrom_root_u": 4.5, "from the edges of Ge, eV": {"over_valence": -0.04, "under_conduction": 0.71}, "from the edges of amorphous SiO₂, eV": {"over_valence": 3.34, "under_conduction": 4.13}, "at the fixed atoms of charge 0": {"vertical_level_eV": 0.37, "relaxation_energy_eV": 0.42}, "eV in a cell of twice the area": -0.02}}], "U = E(q+1) + E(q−1) − 2E(q), in eV, by q": {"0": {"HSE06": 0.38, "HISS": 0.55, "TASK": 0.48}}, "charge_states": [{"charge": "+1", "formation_energy_eV": {"HSE06": 1.26, "HISS": 1.26}, "in_HSE06": {"net_spin_moment_mu_B": 0, "atoms": [{"atom": "Ge92", "bonds_angstrom": {"Ge84": 2.416, "Ge83": 2.432, "Ge91": 2.552}, "bond_angles_degrees": [108.8, 115.3, 118.5], "iao_charge": 0.24, "iao_charge_in_the_clean_stack": 0.08}], "largest_move_of_a_host_atom_angstrom": {"within 5 Å": 0.37, "beyond": 0.06}, "localised_orbitals": [{"eV": -0.03, "spin": "both", "filling": 0.0, "share_on_the_near_atoms": 0.7, "largest_shares": {"Ge92": 0.41}}], "included_correction_for_periodic_images_eV": 0.03, "near_atoms_angstrom": {"Ge92": [-0.06, -0.14, -0.39], "Ge83": [-0.91, 1.93, -1.33], "Ge84": [2.05, -0.9, -1.29], "Ge91": [-1.98, -1.81, -0.2], "O172": [-2.73, -1.78, 1.39], "Ge76": [0.5, -2.27, -2.77], "O195": [2.35, 2.55, 1.42], "Ge75": [-2.33, 0.62, -2.92], "O136": [3.44, 0.21, 1.74], "O166": [-1.4, -0.95, 3.48], "Ge89": [-2.6, 3.03, 0.13], "O171": [-3.64, 1.66, 0.44], "Ge81": [-0.91, -3.7, -1.32], "Ge88": [-3.72, -0.87, -1.6], "Si129": [-2.09, -2.25, 2.81], "O196": [1.83, 1.05, 3.59], "Ge95": [3.29, -2.61, -0.03]}}, "change of HSE06's formation energy in a cell of twice the area, eV": -0.02}, {"charge": "0", "formation_energy_eV": {"HSE06": 0.83, "HISS": 0.93, "r²SCAN": 0.79}, "in_HSE06": {"net_spin_moment_mu_B": 1, "atoms": [{"atom": "Ge92", "bonds_angstrom": {"Ge83": 2.457, "Ge84": 2.464, "Ge91": 2.529}, "bond_angles_degrees": [101.9, 106.7, 107.6], "iao_charge": 0.05, "iao_charge_in_the_clean_stack": 0.08}], "largest_move_of_a_host_atom_angstrom": {"within 5 Å": 0.05, "beyond": 0.01}, "hirshfeld_spins": {"Ge92": 0.51}, "hyperfine_couplings_MHz": [{"atom": "Ge92", "isotope": "Ge-73", "isotropic": -165.9, "principal_values": [-214.8, -141.9, -141.0]}, {"atom": "Ge91", "isotope": "Ge-73", "isotropic": -20.1, "principal_values": [-26.5, -17.1, -16.8]}, {"atom": "Ge76", "isotope": "Ge-73", "isotropic": -18.5, "principal_values": [-21.7, -17.2, -16.6]}, {"atom": "Ge75", "isotope": "Ge-73", "isotropic": -17.4, "principal_values": [-20.6, -16.0, -15.5]}], "localised_orbitals": [{"eV": 0.41, "spin": "down", "filling": 0.0, "share_on_the_near_atoms": 0.68, "largest_shares": {"Ge92": 0.34, "Ge91": 0.07, "Ge84": 0.06}}], "included_correction_for_periodic_images_eV": 0.0, "near_atoms_angstrom": {"Ge92": [0.0, 0.0, 0.0], "Ge83": [-0.89, 1.91, -1.27], "Ge84": [1.91, -0.88, -1.29], "Ge91": [-1.89, -1.67, -0.18], "O172": [-2.74, -1.81, 1.37], "Ge76": [0.54, -2.3, -2.79], "Ge75": [-2.3, 0.64, -2.89], "O195": [2.35, 2.58, 1.43], "O136": [3.45, 0.25, 1.74], "O166": [-1.42, -0.96, 3.48], "Ge81": [-0.91, -3.63, -1.32], "Ge89": [-2.59, 3.06, 0.11], "O171": [-3.66, 1.7, 0.42], "Ge88": [-3.69, -0.86, -1.59], "Ge95": [3.25, -2.54, -0.07], "Si129": [-2.1, -2.25, 2.78], "O196": [1.81, 1.05, 3.58]}}, "change of HSE06's formation energy in a cell of twice the area, eV": 0.01}, {"charge": "−1", "formation_energy_eV": {"HSE06": 0.79, "HISS": 1.16, "r²SCAN": 0.54}, "in_HSE06": {"net_spin_moment_mu_B": 0, "atoms": [{"atom": "Ge92", "bonds_angstrom": {"Ge83": 2.521, "Ge84": 2.531, "Ge91": 2.572}, "bond_angles_degrees": [91.2, 95.0, 96.4], "iao_charge": -0.08, "iao_charge_in_the_clean_stack": 0.08}], "largest_move_of_a_host_atom_angstrom": {"within 5 Å": 0.48, "beyond": 0.04}, "localised_orbitals": [{"eV": -0.39, "spin": "both", "filling": 1.0, "share_on_the_near_atoms": 0.59, "largest_shares": {"Ge92": 0.28, "Ge84": 0.07, "Ge91": 0.07, "Ge76": 0.05}}], "included_correction_for_periodic_images_eV": 0.03, "near_atoms_angstrom": {"Ge92": [0.1, 0.12, 0.4], "Ge84": [1.8, -0.83, -1.23], "Ge83": [-0.84, 1.8, -1.22], "Ge91": [-1.78, -1.55, -0.15], "O172": [-2.74, -1.82, 1.36], "Ge76": [0.56, -2.29, -2.78], "Ge75": [-2.29, 0.66, -2.87], "O195": [2.37, 2.6, 1.44], "O136": [3.45, 0.25, 1.75], "O166": [-1.44, -0.98, 3.5], "Ge81": [-0.93, -3.58, -1.31], "Ge89": [-2.56, 3.04, 0.07], "Ge88": [-3.64, -0.87, -1.57], "Ge95": [3.22, -2.5, -0.1], "O171": [-3.71, 1.76, 0.41], "Si129": [-2.11, -2.26, 2.76], "O196": [1.83, 1.07, 3.6]}}, "change of HSE06's formation energy in a cell of twice the area, eV": 0.03}], "charges_tried_and_not_held": {"r²SCAN": {"+1": "a hole lay in the stack's own filled states, wholly or in part"}}, "agreement_of_the_functionals": {"formation_energies_of_one_sign": "3 of 3"}, "run_times": ["r²SCAN relaxation in our DFT code, 8 runs (200 to 201 atoms): 65 to 906 s each on 16 vCPUs (AMD EPYC, Intel Xeon, Intel Xeon 6975P-C).", "search of the defect's forms with the learned potential PET-MAD (200 atoms): 175 s on 16 vCPUs (AMD EPYC).", "r²SCAN single point with a search for lower states in our DFT code, 3 runs (200 to 201 atoms): 143 to 474 s each on 16 vCPUs (AMD EPYC, AMD EPYC 9755, Intel Xeon).", "r²SCAN rough single points on the proposed forms in our DFT code (200 atoms): 128 s on 16 vCPUs (AMD EPYC 9755).", "HSE06 relaxation in our DFT code (201 atoms): 404 s on 16 vCPUs (AMD EPYC).", "HSE06 single point with a search for lower states in our DFT code (201 atoms): 45 s on one H200.", "HSE06 relaxation in our DFT code, 3 runs (200 atoms): 15 to 27 s each on one H100.", "HSE06 single point with a search for lower states in our DFT code, 2 runs (200 atoms): 43 to 45 s each on one H100.", "HSE06 single point with a search for lower states in our DFT code, 3 runs (200 atoms): 1,049 to 1,346 s each on 32 vCPUs (Intel Xeon).", "HISS single point with a search for lower states in our DFT code, 3 runs (200 atoms): 56 to 71 s each on one H100.", "HISS single point with a search for lower states in our DFT code (201 atoms): 64 s on one H200.", "TASK single point with a search for lower states in our DFT code, 3 runs (200 atoms): 14 to 36 s each on one H100.", "TASK single point with a search for lower states in our DFT code (201 atoms): 155 s on 16 vCPUs (AMD EPYC).", "HSE06 relaxation in our DFT code, 4 runs (401 to 402 atoms): 802 to 1,641 s each on 60 vCPUs (AMD EPYC)."]}